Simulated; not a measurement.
{"formula": "SrAuAl2", "space_group": "Cmcm", "property": "optical response and colour of a metal", "method": {"name": "r²SCAN", "program": "dft", "known_error": "In our tests on 21 metals, its reflectance near 633 nm missed the measured one by 4 percentage points in the median, but by 19 to 28 in copper, TiN and AuAl₂, and in an earlier test by 38 in VN."}, "notes": ["The spectrum is that of independent particles, without local fields or spin–orbit coupling. The free electrons' damping isn't calculated, but taken as 0.1 eV. The transitions between bands are smeared by 0.1 eV, and their lifetimes, which would smooth peaks and dips, are left out.", "A reflectance is a flat surface's at normal incidence, and the colour is that of its mirror reflection in daylight. They and ε are means over polarisations. The film is free-standing and has that mean ε, and the sunlight is AM1.5G. The sphere is far smaller than the wavelength, and a value for a range is a mean over photon energy. The dip is the lowest clear local minimum from 390 to 750 nm, and its place is only rough.", "r²SCAN puts the filled d bands of Au too high, so any transitions from them begin too low, in a true metal by some tenths of an eV.", "The lowest plasmon is taken as the first energy at which ε₁ rises through zero with an ε₂ under 2, or under 5 if that zero is sharp. The strongest peak of energy loss can lie far higher. Over 8 eV ε₁ often grazes zero, so the plasmon can be many eV wide, and another zero could have counted. Its energy hasn't been tested against measurement."], "caution": "The crystal's structure or ground state is in some doubt; see the notes after the results.", "structure": {"cell": {"a": 4.535, "b": 16.813, "c": 9.486}, "sites": [["Sr", "4a", 0, 0, 0], ["Sr", "4c", 0, 0.1971, 0.25], ["Au", "8f", 0, 0.3514, 0.513], ["Al", "4c", 0, 0.398, 0.25], ["Al", "4c", 0, 0.5619, 0.25], ["Al", "8f", 0, 0.1923, 0.6047]], "relaxed_in": "r²SCAN", "starting_structure": "a calculated one from the Alexandria database"}, "values": {"unscreened_plasma_energy_of_free_electrons_eV": 3.56, "least_unscreened_plasma_energy_over_polarisations_eV": 2.55, "polarisation_of_plasmon_and_onset": "along a", "lowest_plasmon_eV": 12.93, "interband_onset_eV": null, "reflectance_percent": {"450 nm": 53, "550 nm": 49, "633 nm": 58, "650 nm": 59}, "permittivity_at_633_nm": {"ε1": -5.9, "ε2": 14}, "dip_in_reflectance": {"wavelength_nm": 500, "reflectance_percent": 48}, "interband_ε2": {"0.5 eV": 66, "0.75 eV": 53, "1 eV": 38, "1.25 eV": 26, "1.5 eV": 19, "2 eV": 13, "3 eV": 13, "5 eV": 4.5}, "plasmonic_quality_−ε1/ε2_at_633_nm": 0.42, "colour_CIELAB": {"L*": 77, "a*": 6, "b*": -1, "C*": 7}, "sunlight_absorbed_by_an_opaque_piece_percent": 38, "daylight_through_a_10_nm_film_percent": 33, "width_of_hyperbolic_range_eV": 0.0, "absorption_of_a_small_sphere_in_water_um2_per_um3": {"400 to 700 nm": 20, "700 to 1350 nm": 5.8}, "mean_interband_ε2_from_800_to_2500_nm": 38}, "ground_state": {"method": "r²SCAN", "program": "dft", "energy_above_hull_meV_per_atom": 66, "magnetic_order": "none"}, "notes_on_the_results": {"notes": ["The free electrons' plasma energy is 3.56 eV (4.6 along a, 2.6 along b and 3.2 along c). The plasmon is given for light polarised along a, where the crystal conducts best. With the transitions between bands, the lowest plasmon lies at 12.93 eV, where that polarisation's ε₁ rises through zero and ε₂, with the free electrons' part, is 0.66.", "For light polarised along a, the ε₂ of the transitions between bands is already over 1 at 0.3 eV, the lowest energy that is looked at, so no onset is given. A clear window, in which it stays under 1 just above the plasmon, is looked for only where the plasmon lies under 5 eV.", "At 633 nm, depending on the polarisation, it reflects 53% along a, 63% along b and 56% along c, a contrast of 10 points.", "The absorption of a small sphere of it in water has no strong, clear peak between 0.5 and 5 eV, but rises to 113 μm² per μm³ by 5 eV. The sphere's plasmon needs ε₁ near −3.5 and a small ε₂.", "From 2.23 eV to 2.94 eV, ε₁ is negative for one polarisation and positive for another. But to count as hyperbolic it has to be larger in size than ε₂ in both, and no such range is 0.05 eV wide. Within that stretch it comes nearest at 2.70 eV, where ε is −3.8 + 12i along a, −7.1 + 11i along b and 9.2 + 15i along c.", "The remaining notes are on the crystal's structure and ground state.", "Another structure of this formula, one from Alexandria in space group Cmcm too but with its atoms arranged differently, lies 51 meV per atom below the crystal."]}, "run_times": {"this_property": ["r²SCAN single point with independent-particle optics (16 atoms, 192 k-points, 96-point k-mesh for the optics, 195 bands, k·p interpolation between the k-points): 52 s on 16 vCPUs (Intel Xeon)."]}}